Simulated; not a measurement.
{"formula": "LaAlV2O8", "space_group": "P-3m1", "property": "electric field gradients and quadrupole couplings", "method": {"name": "r²SCAN", "program": "dft", "known_error": "In our tests on 74 crystals, 83 quadrupole couplings of various elements lay typically 10% from the measured ones, and within 25% four times in five, though small ones can be far off."}, "notes": ["The gradients are for atoms at rest. Vzz is the tensor's principal value of largest size. A coupling is the size of eQVzz/h, for the isotope's tabulated quadrupole moment Q (Stone, IAEA, INDC(NDS)-0833, 2021). A site's number counts its element's sites in the structure's order.", "The remaining notes are on the crystal's structure and ground state.", "In our tests on thirteen oxides of pentavalent V, the gap in r²SCAN was from 13% narrower than the measured one to 30% wider, and more often wider."], "structure": {"cell": {"a": 5.386, "c": 6.493}, "sites": [["La", "1a", 0, 0, 0], ["Al", "1b", 0, 0, 0.5], ["V", "2d", "1/3", "2/3", 0.2443], ["O", "2d", "1/3", "2/3", 0.9888], ["O", "6i", 0.1566, 0.8434, 0.3179]], "relaxed_in": "r²SCAN", "starting_structure": "a calculated one from the Alexandria database"}, "values": {"sites": {"La": {"Vzz_1e21_V_per_m2": -32.4, "asymmetry": 0.0, "isotope": "139La", "quadrupole_coupling_size_MHz": 161, "highest_NQR_line_MHz": 34.6}, "Al": {"Vzz_1e21_V_per_m2": -0.61, "asymmetry": 0.0, "Vzz_axis": "along c", "isotope": "27Al", "quadrupole_coupling_size_MHz": 2.16, "highest_NQR_line_MHz": 0.649}, "V": {"Vzz_1e21_V_per_m2": 2.63, "asymmetry": 0.0, "isotope": "51V", "quadrupole_coupling_size_MHz": 3.3, "highest_NQR_line_MHz": 0.708}, "O1": {"Vzz_1e21_V_per_m2": -0.27, "asymmetry": 0.0, "isotope": "17O", "quadrupole_coupling_size_MHz": 0.166, "highest_NQR_line_MHz": 0.05}, "O2": {"Vzz_1e21_V_per_m2": 3.27, "asymmetry": 0.44, "isotope": "17O", "quadrupole_coupling_size_MHz": 2.02, "highest_NQR_line_MHz": 0.586}}}, "ground_state": {"method": "r²SCAN", "program": "dft", "energy_above_hull_meV_per_atom": 39, "magnetic_order": "none"}, "notes_on_the_results": {"notes": ["By Löwdin's projections, Al's p orbital along the axis of Vzz holds 0.46 electrons, and the two across it 0.41 each on average. These counts move charge from anions to cations, so they compare only between sites with like neighbours, and to about 0.03 electron. In our tests an imbalance of under 0.2 electron followed the gradient poorly."]}, "run_times": {"this_property": ["r²SCAN single point with electric field gradients (12 atoms, 288 k-points): 11 s on 4 vCPUs (AMD EPYC).", "r²SCAN single point (12 atoms, 288 k-points): 14 s on 4 vCPUs (AMD EPYC).", "Together these used 1.7 vCPU-minutes."]}}